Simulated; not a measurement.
{"formula": "CsPbScCl6", "space_group": "P312", "property": "electric field gradients and quadrupole couplings", "method": {"name": "r²SCAN+rVV10", "program": "dft", "known_error": "In our tests on 74 crystals, 83 quadrupole couplings of various elements lay typically 10% from the measured ones, and within 25% four times in five, though small ones can be far off."}, "notes": ["The gradients are for atoms at rest. Vzz is the tensor's principal value of largest size. A coupling is the size of eQVzz/h, for the isotope's tabulated quadrupole moment Q (Stone, IAEA, INDC(NDS)-0833, 2021).", "Spin–orbit coupling is left out, which can move the gradients at and beside Pb. In our tests it moved some heavy elements' by next to nothing, and Bi's in Bi₂Se₃ by over half.", "We haven't compared a gradient at Pb with measurement, so the known error doesn't cover it.", "The remaining notes are on the crystal's structure and ground state.", "The gap of a halide in r²SCAN+rVV10 is typically 25 to 35% too narrow, by our tests.", "With spin–orbit coupling a gap in r²SCAN+rVV10 is usually too narrow, so it needn't be nearer the real one than the gap without."], "values": {"sites": {"Cs": {"Vzz_1e21_V_per_m2": -3.24, "asymmetry": 0.0, "isotope": "133Cs", "quadrupole_coupling_size_MHz": 0.268, "highest_NQR_line_MHz": 0.058}, "Pb": {"Vzz_1e21_V_per_m2": 6.39, "asymmetry": 0.0}, "Sc": {"Vzz_1e21_V_per_m2": -0.29, "asymmetry": 0.0, "isotope": "45Sc", "quadrupole_coupling_size_MHz": 1.55, "highest_NQR_line_MHz": 0.331}, "Cl": {"Vzz_1e21_V_per_m2": -5.13, "asymmetry": 0.59, "Vzz_axis": "at 90° to its shortest bond (to Sc)", "isotope": "35Cl", "quadrupole_coupling_size_MHz": 10.1, "highest_NQR_line_MHz": 5.35}}}, "structure": {"cell": {"a": 7.099, "c": 7.287}, "sites": [["Cs", "1a", 0, 0, 0], ["Pb", "1d", "1/3", "2/3", 0.5], ["Sc", "1f", "2/3", "1/3", 0.5], ["Cl", "6l", 0.3917, 0.0399, 0.7018]], "relaxed_in": "r²SCAN+rVV10", "starting_structure": "a calculated one from the Alexandria database"}, "ground_state": {"method": "r²SCAN+rVV10", "program": "dft", "energy_above_hull_meV_per_atom": 65, "magnetic_order": "none"}, "notes_on_the_results": {"notes": ["By Löwdin's projections, Cl's p orbital along the axis of Vzz holds 1.90 electrons, and the two across it 1.79 each on average. These counts move charge from anions to cations, so they compare only between sites with like neighbours, and to about 0.03 electron. In our tests an imbalance of under 0.2 electron followed the gradient poorly."]}, "run_times": {"this_property": ["r²SCAN+rVV10 single point with electric field gradients (9 atoms, 150 k-points): 25 s on 4 vCPUs (Intel Xeon).", "r²SCAN+rVV10 single point (9 atoms, 150 k-points): 35 s on 4 vCPUs (Intel Xeon).", "Together these used 4.0 vCPU-minutes."]}}